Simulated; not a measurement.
{"formula": "Hf2NiZnN", "space_group": "P4/nmm", "property": "electric field gradients and quadrupole couplings", "method": {"name": "r²SCAN", "program": "our DFT code", "known_error": "In our tests on 74 crystals, 83 quadrupole couplings of various elements lay typically 10% from the measured ones, and within 25% four times in five, though small ones can be far off."}, "notes": ["The gradients are for atoms at rest. Vzz is the tensor's principal value of largest size. A coupling is the size of eQVzz/h, for the isotope's tabulated quadrupole moment Q (Stone, IAEA, INDC(NDS)-0833, 2021). A site's number counts its element's sites in the structure's order.", "Spin–orbit coupling is left out, which can move the gradients at and beside Hf. In our tests it moved some heavy elements' by next to nothing, and Bi's in Bi₂Se₃ by over half.", "The gradient at Ni is less sure than the known error says. In our repeats of gradients over 0.3 × 10²¹ V/m² that passed our other checks, our DFT code's and VASP's sizes differed by over a quarter at 17 of 48 sites of Ni and 12 of 44 of Ir, against 4% of all others."], "caution": "Some of these results are doubtful; see the notes after them.", "structure": {"origin_choice": 2, "cell": {"a": 3.417, "c": 11.783}, "sites": [["Hf", "2c", 0.25, 0.25, 0.2245], ["Hf", "2c", 0.25, 0.25, 0.5925], ["Ni", "2c", 0.25, 0.25, 0.8418], ["Zn", "2a", 0.75, 0.25, 0], ["N", "2c", 0.25, 0.25, 0.4086]], "relaxed_in": "r²SCAN", "starting_structure": "a calculated one from the Alexandria database"}, "values": {"sites": {"Hf1": {"Vzz_1e21_V_per_m2": 5.3, "asymmetry": 0.0, "isotope": "177Hf", "quadrupole_coupling_size_MHz": 432, "highest_NQR_line_MHz": 92.6}, "Hf2": {"Vzz_1e21_V_per_m2": -36.2, "asymmetry": 0.0, "isotope": "177Hf", "quadrupole_coupling_size_MHz": 2949, "highest_NQR_line_MHz": 632}, "Ni": {"Vzz_1e21_V_per_m2": -4.35, "asymmetry": 0.0, "isotope": "61Ni", "quadrupole_coupling_size_MHz": 17.0, "highest_NQR_line_MHz": 8.52}, "Zn": {"Vzz_1e21_V_per_m2": -5.27, "asymmetry": 0.0, "isotope": "67Zn", "quadrupole_coupling_size_MHz": 15.5, "highest_NQR_line_MHz": 4.66}, "N": {"Vzz_1e21_V_per_m2": -3.37, "asymmetry": 0.0, "Vzz_axis": "along c (towards a neighbouring Hf)", "isotope": "14N", "quadrupole_coupling_size_MHz": 1.66, "highest_NQR_line_MHz": 1.25}}}, "ground_state": {"method": "r²SCAN", "program": "our DFT code", "energy_above_hull_meV_per_atom": 93, "magnetic_order": "none"}, "notes_on_the_results": {"notes": ["By Löwdin's projections, N's p orbital along the axis of Vzz holds 1.47 electrons, and the two across it 1.38 each on average. These counts move charge from anions to cations, so they compare only between sites with like neighbours, and to about 0.03 electron. In our tests an imbalance of under 0.2 electron followed the gradient poorly.", "At Hf1, Hf2, Ni and Zn, a coarser mesh of k-points may change the gradient by up to a quarter, or by 0.04 × 10²¹ V/m² where it is small."]}, "run_times": {"this_property": ["Our DFT code, r²SCAN single point with electric field gradients (10 atoms, 2,890 k-points): 51 s on 16 vCPUs (Intel Xeon).", "Our DFT code, r²SCAN single point with electric field gradients (10 atoms, 1,352 k-points): 81 s on 4 vCPUs (Intel Xeon).", "Our DFT code, r²SCAN single point (10 atoms, 600 k-points): 50 s on 4 vCPUs (Intel Xeon).", "Together these used 22 vCPU-minutes."]}}